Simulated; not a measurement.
{"property": "formation energy and charge levels of a defect in a 2D semiconductor or insulator", "host": "monolayer PtSe₂ (1T)", "formula": "PtSe2", "defect": "Al on a site of Se", "symbol": "Al_Se", "series": ["Atoms on a site of Se, in monolayer PtSe₂, with what is put in changing", "Monolayers with Al on the site of an anion, with the host changing"], "method": "Plane-wave PAW DFT in our DFT code, on a free-standing monolayer that repeats only in its plane, with no symmetry and no vibrations. r²SCAN+rVV10 made 68 rough relaxations in a cell of 36 sites at one k-point, from different sites, remade bonds, random moves and net spins, and from the lowest neutral shapes among 120 relaxations in the learned potential PET-MAD and in another. r²SCAN+rVV10 relaxed the lowest few at each charge in the main cell of 75 sites at Γ, and HSE06, which has no dispersion here, relaxed the lowest few of those, and each charge's shape at the next. r²SCAN+rVV10 also tried HSE06's lowest. rev-vdW-DF2 relaxed only r²SCAN+rVV10's lowest, or failing that HSE06's. Each of these three functionals has its own lattice, which is held. Forces were brought under 0.025 eV/Å. The charges from −2 to +2 were tried. The screened hybrid is a single point on HSE06's structure. It is r²SCAN with a share of exact exchange that follows the sheet's calculated screening, from 6% at short range to 100% at long range. Spin–orbit coupling is only in the values that name it, which are single points with any moment along the normal. Each listed charge's lowest state in the main cell was tested by our DFT code's search for lower electronic states. A charged cell is corrected to a lone defect by our own form of the dielectric-slab correction (after Komsa and others, Phys. Rev. X 4, 031044), with r²SCAN+rVV10's static polarisabilities and the far atoms' potentials.", "lab_check_and_known_error": "This kind missed its lab check for levels, sites and ionisation energies, and passed it for the type of doping. The levels were measured by tunnelling in Mo and W dichalcogenides on substrates, while these sheets are free, and are themselves uncertain by 0.1 to 0.35 eV. With spin–orbit shifts added, HSE06's one-electron levels missed 21 measured depths by 0.30 eV on average (14% of the gap, against a mark of 10%), mostly by being shallower, and ordered 87% of clearly different pairs rightly. Its charge transition levels missed 12 by 0.29 eV (15%), the screened hybrid's by 0.27 (14%), and both ordered only 55% rightly. HSE06 had the measured type of doping in 24 of 26 cases, and the site, shape or spin in 10 of 14, some of them measured on thicker crystals, and two hosts' ionisation energies missed by 3% on average. Before doubtful measurements were set aside those were 25 of 29, 10 of 15 and, for three hosts, 6%. No formation energy was checked against a measurement. In r²SCAN+rVV10, and mostly in Mo and W dichalcogenides, a cell about twice as large moved formation energies and levels by 0.02 eV on average (under 1% of the mean energy or gap), though a shallow carrier's can move by 0.2. In that functional VASP repeated 49 formation energies to 0.02 eV on average (0.7% of their mean size), and 99 levels to under 0.01 eV (0.3% of the gap). In 59 cases from across this kind, a search with three times the starts found an HSE06 state that was over 0.1 eV lower (4% of a typical gap) at 10 of 195 charges, by up to 0.85 eV, though at none in a Mo or W dichalcogenide.", "definitions": "A defect counts as named while its guests stay near their sites and no other atom leaves its own by most of a bond. Other defects of the same atoms, such as swaps, weren't searched in full. Charge transition levels are thermodynamic, between the lowest shapes and spins found at each charge, and include the weakly screened energy of charging a sheet in vacuum. Of the band gaps, only the screened hybrid's and G₀W₀'s have that energy too, so a level just beyond another method's edge (a negative depth) can be inside a free sheet's gap. The screened hybrid's depths can be a few tenths of an eV too large, as its gap is mostly wider than G₀W₀'s and lacks spin–orbit coupling. A substrate or a dielectric would narrow the gap, and make donors and acceptors shallower. A carrier spreads over the cell if its mean weight on the outer half of the atoms is over 60% of that on all. A charge that is only such a carrier isn't counted, and a method that doesn't hold a charge has no value for its levels. A defect that is positive at mid-gap acts as a donor, and one that is negative as an acceptor, while a neutral one may still be a deep trap. There two charges are given where a level lies within 0.1 eV, and a neutral defect's spread carrier counts as given up. The screening length is 2π times the in-plane polarisability. One-electron levels are Kohn–Sham eigenvalues above that method's valence band, aligned by the far atoms with no charge correction. They're among the ten bands on either side of the last filled one, less those that spread over the cell. Without spin or spin–orbit coupling each holds two electrons. HSE06's solid reservoirs have r²SCAN+rVV10's cells, which are scaled to its own minimum unless they hold layers, chains or molecules. In a limit that is rich in one of the host's elements, the monolayer sets the other's, and no further compound is considered. A method in which the monolayer is unstable against its elements has no such limits. Heights count from the bent sheet, and nearest atoms are in Å from the defect's middle, with z along the normal. Moments are Hirshfeld's. A small v is a vacancy.", "notes": ["HSE06 suits metals poorly, so its formation energies that rest on metallic Pt are less sure, though the levels don't rest on that. In HSE06, r²SCAN+rVV10 and rev-vdW-DF2 that metal has a cohesion of about 4.9, 6.1 and 5.9 eV an atom.", "In HSE06 the level to the charge +2 lies well inside the valence band, and isn't listed.", "In r²SCAN+rVV10 the level to the charge -2 lies well inside the conduction band, and isn't listed."], "host_values": {"lattice_constants_Å": {"HSE06": [3.692], "r²SCAN+rVV10": [3.684], "rev-vdW-DF2": [3.719]}, "bonds_in_HSE06_Å": {"Pt–Se": [2.5]}, "band_gap_eV": {"HSE06": 1.98, "screened hybrid": 2.47, "r²SCAN+rVV10": 1.57, "rev-vdW-DF2": 1.3, "r²SCAN+rVV10 with spin–orbit coupling": 1.4, "G₀W₀ from r²SCAN, on HSE06's structure": 2.35}, "valence_band_from_the_vacuum_eV": {"HSE06": -6.13, "screened hybrid": -6.44, "r²SCAN+rVV10": -5.95, "rev-vdW-DF2": -5.86, "r²SCAN+rVV10 with spin–orbit coupling": -5.75}, "static_screening_length_in_r²SCAN+rVV10_Å": 45.9, "formation_energy_eV_per_formula_unit": {"HSE06": -1.55, "r²SCAN+rVV10": -1.06, "rev-vdW-DF2": -0.88}}, "formation_energy_when_neutral_eV": {"caution": "Some of these results are doubtful; see the notes after them.", "from fcc Al and solid Se (P3_121)": {"HSE06": 1.01, "r²SCAN+rVV10": 1.06, "rev-vdW-DF2": 0.78}, "on the two limits": "They are lower bounds, since a guest's own compounds with the host's elements may form first, which can raise them by several eV.", "Pt-rich, with Al from fcc Al": {"HSE06": 0.23, "r²SCAN+rVV10": 0.53, "rev-vdW-DF2": 0.34}, "Se-rich, with Al from fcc Al": {"HSE06": 1.01, "r²SCAN+rVV10": 1.06, "rev-vdW-DF2": 0.78}, "notes_on_the_results": {"caution": ["The defect overlaps its images, so this value depends on the cell's size. In r²SCAN+rVV10 it moves by +0.18 eV from Γ to the zone's boundary."]}}, "charge_with_the_Fermi_level_at_mid_gap": {"HSE06": "0 or -1", "screened hybrid": "0 or -1", "r²SCAN+rVV10": "0 or -1", "rev-vdW-DF2": "0"}, "charges_stable_within_the_gap": {"HSE06": [1, 0, -1], "screened hybrid": [1, 0, -1]}, "charge_transition_levels": [{"transition": "(+1/0)", "from_the_vacuum_eV": {"HSE06": -5.83, "screened hybrid": -5.82, "r²SCAN+rVV10": -5.78, "rev-vdW-DF2": -5.78, "r²SCAN+rVV10 with spin–orbit coupling": -5.8}, "above_the_valence_band_eV": {"HSE06": 0.3, "screened hybrid": 0.62, "r²SCAN+rVV10": 0.17, "rev-vdW-DF2": 0.08, "r²SCAN+rVV10 with spin–orbit coupling": -0.04}, "below_the_conduction_band_eV": {"HSE06": 1.67, "screened hybrid": 1.85, "r²SCAN+rVV10": 1.4, "rev-vdW-DF2": 1.23, "r²SCAN+rVV10 with spin–orbit coupling": 1.44}}, {"transition": "(0/-1)", "from_the_vacuum_eV": {"HSE06": -5.18, "screened hybrid": -5.15, "r²SCAN+rVV10": -5.07, "rev-vdW-DF2": -5.04, "r²SCAN+rVV10 with spin–orbit coupling": -5.0}, "above_the_valence_band_eV": {"HSE06": 0.95, "screened hybrid": 1.29, "r²SCAN+rVV10": 0.88, "rev-vdW-DF2": 0.82, "r²SCAN+rVV10 with spin–orbit coupling": 0.75}, "below_the_conduction_band_eV": {"HSE06": 1.03, "screened hybrid": 1.18, "r²SCAN+rVV10": 0.69, "rev-vdW-DF2": 0.49, "r²SCAN+rVV10 with spin–orbit coupling": 0.65}}], "agreement_of_the_methods": "HSE06, r²SCAN+rVV10 and rev-vdW-DF2 agree on the sign of the formation energy from the elements, and span 0.28 eV, or 26% of the largest. HSE06, screened hybrid, r²SCAN+rVV10 and rev-vdW-DF2 agree on its charge at mid-gap, though a level lies close to there. From the vacuum, the 4 functionals' (+1/0) levels span 0.05 eV, or 3% of HSE06's gap. From the vacuum, the 4 functionals' (0/-1) levels span 0.14 eV, or 7% of HSE06's gap.", "states": [{"charge": 1, "method": "HSE06", "net_spin_μB": 2, "structure": "One Al lies 0.52 Å inwards from a site of Se, with 3 Pt at 2.36 Å.", "largest_moments_μB": ["Se 0.32", "Se 0.32", "Se 0.32", "Pt 0.10", "Pt 0.10", "Pt 0.10"], "Bader_charges_e": ["Al +1.97"], "one_electron_levels_in_the_gap_eV": {"HSE06": ["0.77 (×2): down, empty, 69% on Se, 24% on Pt, 7% on Al"], "r²SCAN+rVV10 with spin–orbit coupling": ["0.26: empty", "0.39: empty"]}, "charge_correction_eV": 0.74, "nearest_atoms": ["Al 0.00 0.00 0.80", "Pt 0.00 -2.23 0.03", "Pt -1.93 1.12 0.03", "Pt 1.93 1.12 0.03", "Se -1.84 -1.06 -1.25", "Se 1.84 -1.06 -1.25", "Se 0.00 2.12 -1.25", "Se -1.88 3.22 1.32", "Se 3.72 0.02 1.33", "Se 1.88 3.22 1.32", "Se -3.72 0.02 1.33", "Se 1.84 -3.24 1.33", "Se -1.84 -3.23 1.33"]}, {"charge": 0, "method": "HSE06", "net_spin_μB": 1, "structure": "One Al lies 0.53 Å inwards and 0.06 Å sideways from a site of Se, with 3 Pt at 2.32, 2.35 and 2.39 Å.", "largest_moments_μB": ["Se 0.32", "Se 0.15", "Pt 0.10", "Pt 0.05"], "Bader_charges_e": ["Al +2.00"], "one_electron_levels_in_the_gap_eV": {"HSE06": ["0.16: up, filled, 77% on Se, 19% on Pt", "0.35: up, filled, 74% on Se, 21% on Pt, 5% on Al", "0.49: down, filled, 72% on Se, 22% on Pt, 6% on Al", "0.77: down, empty, 69% on Se, 25% on Pt, 6% on Al"], "r²SCAN+rVV10 with spin–orbit coupling": ["0.10: filled", "0.23: filled", "0.27: filled", "0.41: empty"]}, "nearest_atoms": ["Al 0.00 0.00 0.76", "Pt -0.05 -2.19 -0.03", "Pt 1.88 1.18 -0.01", "Pt -1.94 1.17 0.01", "Se 1.80 -1.00 -1.28", "Se -1.88 -1.00 -1.28", "Se -0.04 2.19 -1.28", "Se 1.79 -3.19 1.28", "Se -3.73 0.06 1.31", "Se 3.67 0.08 1.30", "Se -1.89 3.26 1.31", "Se 1.85 3.27 1.29", "Se -1.87 -3.20 1.28"]}, {"charge": -1, "method": "HSE06", "net_spin_μB": 0, "structure": "One Al lies 0.55 Å inwards from a site of Se, with 3 Pt at 2.34 Å.", "Bader_charges_e": ["Al +2.04"], "one_electron_levels_in_the_gap_eV": {"HSE06": ["0.47 (×2): filled, 73% on Se, 22% on Pt, 5% on Al"], "r²SCAN+rVV10 with spin–orbit coupling": ["0.31 (×2): filled", "0.43 (×2): filled"]}, "charge_correction_eV": 0.7, "nearest_atoms": ["Al 0.00 0.00 0.71", "Pt 0.00 -2.22 -0.05", "Pt 1.92 1.11 -0.05", "Pt -1.92 1.11 -0.05", "Se 0.00 2.13 -1.31", "Se 1.84 -1.07 -1.31", "Se -1.84 -1.07 -1.31", "Se -1.88 3.20 1.26", "Se 1.88 3.20 1.26", "Se 1.83 -3.23 1.26", "Se 3.71 0.02 1.26", "Se -1.83 -3.23 1.26", "Se -3.71 0.02 1.26"]}], "run_times": ["r²SCAN+rVV10 single point in our DFT code (36 atoms): 16 s on 4 vCPUs (AMD EPYC).", "r²SCAN+rVV10 rough relaxations of the search, up to eight in turn, in our DFT code, 14 runs (36 atoms): 47 to 1,005 s each on 4 vCPUs (AMD EPYC 9755).", "relaxations with a learned potential, and not DFT (36 atoms): 6 s on one shared H100.", "relaxations with the learned potential PET-MAD, and not DFT (36 atoms): 58 s on 16 vCPUs (Intel Xeon).", "r²SCAN+rVV10 single point in our DFT code, 6 runs (75 atoms): 33 to 163 s each on 16 vCPUs (AMD EPYC, AMD EPYC 9755, Intel Xeon 6975P-C).", "r²SCAN+rVV10 relaxation in our DFT code, 6 runs (75 atoms): 101 to 231 s each on 16 vCPUs (AMD EPYC 9755, Intel Xeon 6975P-C).", "HSE06 single point in our DFT code (75 atoms): 15 s on one H200.", "HSE06 relaxation in our DFT code, 6 runs (75 atoms): 13 to 23 s each on one H100.", "HSE06 search for a lower electronic state in our DFT code, 4 runs (75 atoms): 28 to 45 s each on one H100.", "r²SCAN+rVV10 search for a lower electronic state in our DFT code, 4 runs (75 atoms): 270 to 349 s each on 16 vCPUs (AMD EPYC 9755, Intel Xeon 6975P-C).", "screened hybrid single point in our DFT code (75 atoms): 23 s on one H200.", "screened hybrid single point with a search for a lower electronic state in our DFT code, 4 runs (75 atoms): 44 to 105 s each on one H100.", "rev-vdW-DF2 single point in our DFT code (75 atoms): 21 s on 16 vCPUs (AMD EPYC).", "rev-vdW-DF2 relaxation with a search for a lower electronic state in our DFT code, 4 runs (75 atoms): 80 to 290 s each on 16 vCPUs (AMD EPYC 9755, Intel Xeon 6975P-C).", "r²SCAN+rVV10 spin–orbit single point in our DFT code (75 atoms): 12 s on one H100.", "r²SCAN+rVV10 spin–orbit single point with a search for a lower electronic state in our DFT code, 4 runs (75 atoms): 23 to 43 s each on one H100."]}